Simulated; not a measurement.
{"material": "amorphous B₆₇C₁₅N₁₂H₆ at 1.800 g/cm³", "family": "covalent amorphous films", "design": {"base": "B", "second": "C", "second_percent": 15, "third": "H", "third_percent": 6, "fourth": "N", "fourth_percent": 12, "packing": 65}, "nominal_atomic_percent": {"B": 67.0, "C": 15.0, "H": 6.0, "N": 12.0}, "method": "One cell of this glass, which learned potentials quenched from the melt and DFT then relaxed. One cell's values scatter about the glass's. Springs hindered gas molecules from forming while it was hot, and where there is Si they also hinder any O from bonding to C or H. The density is an input. So fast a quench leaves far more dangling bonds than a real film has, and the composition may really crystallise or unmix. VASP then calculated the cells in r²SCAN+rVV10 at one k-point, without spin. A cell counts as relaxed if no force is over 0.15 eV/Å. A learned potential proposes how the ions follow a strain or a field, and directions in which it slides are pinned. That can leave one cell's modulus a fifth too high. The moduli are Voigt's averages, an upper bound. Neighbours are counted within 0.4 Å of the sum of their covalent radii but not across four-membered rings, and their means are over the atoms other than hydrogen. The mean bond length averages each kind of bond's median, and leaves out bonds to hydrogen. The formation energy is from the elements' crystals and molecules, whose runs had their own cutoff and k-meshes, with no correction. The electrons' responses are plain r²SCAN's. The spectrum is of independent electrons on a finer mesh, with the empty bands raised by HSE06's shift. The index is at 633 nm, from ε∞ in a finite field, with that spectrum's dispersion. A defect's absorption can pull a cell's index below √ε∞.", "check_against_measurements": {"summary": "Against measurements on deposited films, at their measured densities, this method's mean error, and its root-mean-square error in a change, were: Young's modulus 15% high and 31% (9 cases, and 4 with no value); index 31% high and 76% (10 cases, and 7 with no value); dielectric constant κ 4% low and 23% (13 cases, and 1 with no value). Over amorphous materials of all sorts, they were 1% high and 2% for 50 bond lengths, and 1% high and 13% for 53 coordination numbers. The index did no better than predicting no change. No formation energy or thermal conductivity was compared.", "properties": {"Young's modulus": {"bar": "missed, with an error in a change of 31%, against a bar of 22% and 143% for predicting no change", "least_change_taken_as_resolved": "37%"}, "dielectric constant κ": {"bar": "missed, with an error in a change of 23%, against a bar of 15% and 40% for predicting no change", "least_change_taken_as_resolved": "27%"}, "mean bond length": {"bar": "missed, with an error in a change of 2.7% among films, against a bar of 2% and 22% for predicting no change", "least_change_taken_as_resolved": "4%"}, "mean coordination number": {"bar": "missed, with an error in a change of 13% (15% among films), against a bar of 10% and 69% for predicting no change", "least_change_taken_as_resolved": "17%"}}, "failed": {"refractive index": "an error in a change of 76%, against a bar of 3.5% and 18% for predicting no change"}}, "atoms_in_the_cell": {"B": 69, "C": 15, "H": 7, "N": 12}, "density_g_per_cm3": 1.8, "youngs_modulus_gpa": 178.242, "mean_coordination": 4.167, "mean_bond_length_angstrom": 1.665, "formation_energy_ev_per_atom": 0.046, "pressure_gpa": -5.878, "bulk_modulus_gpa": 100.43, "shear_modulus_gpa": 74.008, "failures": [], "structure_from_the_learned_potential": {"cubic_cell_side_angstrom": 10.053, "positions_angstrom": {"B": [[0.228, 5.243, 1.777], [0.546, 9.45, 9.939], [1.302, 2.641, 6.908], [6.185, 5.574, 9.242], [9.93, 6.386, 7.175], [9.957, 6.763, 2.194], [6.112, 5.478, 4.262], [6.328, 9.43, 1.41], [5.149, 6.513, 3.149], [7.454, 1.368, 2.402], [5.716, 5.943, 1.554], [7.096, 3.324, 0.768], [6.989, 9.871, 8.239], [6.975, 6.234, 2.828], [2.741, 6.947, 6.813], [7.703, 4.796, 10.019], [9.355, 2.766, 1.796], [7.356, 6.838, 8.453], [7.072, 4.473, 3.191], [8.677, 7.441, 9.416], [2.351, 1.106, 9.001], [5.581, 0.719, 6.205], [5.307, 0.541, 3.838], [1.037, 7.643, 6.957], [7.746, 0.712, 4.928], [1.524, 5.913, 7.606], [5.661, 6.808, 8.152], [3.988, 1.886, 0.275], [8.013, 8.694, 8.45], [9.291, 2.637, 5.715], [3.227, 1.351, 5.535], [3.58, 3.54, 0.243], [5.389, 3.964, 3.542], [4.117, 7.195, 7.697], [5.792, 4.089, 1.847], [2.046, 5.669, 5.728], [3.156, 1.672, 2.957], [7.172, 5.065, 1.554], [9.123, 7.66, 1.029], [8.924, 8.394, 4.473], [0.523, 5.05, 6.404], [6.682, 3.658, 9.188], [2.58, 9.985, 1.352], [5.076, 1.335, 1.459], [7.344, 2.06, 7.153], [9.904, 7.34, 3.773], [9.067, 8.996, 9.96], [9.394, 2.019, 3.341], [4.339, 5.034, 2.319], [8.394, 8.895, 6.831], [2.839, 9.398, 3.805], [3.641, 9.416, 9.615], [8.871, 3.802, 7.965], [4.992, 8.647, 0.616], [3.466, 4.979, 5.115], [5.284, 6.902, 0.213], [4.69, 1.08, 7.901], [1.362, 8.22, 3.245], [1.418, 2.592, 4.413], [7.86, 8.676, 1.392], [3.057, 5.176, 9.839], [4.376, 6.037, 9.101], [8.323, 7.376, 2.635], [2.326, 3.628, 8.992], [1.953, 3.744, 1.905], [0.39, 6.662, 5.411], [4.434, 7.905, 9.221], [5.39, 2.912, 0.501], [0.383, 4.655, 9.772]], "C": [[4.486, 5.251, 3.931], [8.868, 6.223, 8.375], [1.939, 9.907, 9.922], [3.138, 4.638, 1.338], [1.906, 7.414, 5.564], [9.958, 3.565, 6.783], [0.396, 3.899, 1.26], [2.204, 2.799, 3.099], [6.265, 0.908, 7.657], [1.888, 2.367, 8.307], [8.371, 9.272, 5.464], [9.011, 4.892, 9.134], [3.658, 0.684, 4.109], [1.689, 5.138, 9.039], [6.049, 0.674, 2.365]], "H": [[3.895, 4.163, 5.875], [6.436, 5.662, 5.395], [4.738, 7.609, 3.32], [0.869, 8.744, 7.388], [4.389, 8.412, 1.626], [5.205, 2.932, 4.093], [7.955, 3.806, 3.621]], "N": [[2.207, 8.211, 4.431], [10.037, 2.534, 4.481], [2.166, 9.226, 2.486], [8.115, 1.834, 5.967], [3.575, 1.107, 1.556], [6.181, 0.559, 4.951], [8.024, 2.349, 1.379], [8.266, 1.149, 3.537], [3.861, 0.861, 9.108], [4.223, 1.1, 6.563], [7.541, 3.17, 8.035], [2.033, 2.165, 5.698]]}}, "structure_relaxed_by_dft": {"cubic_cell_side_angstrom": 10.053, "positions_angstrom": {"B": [[0.31, 5.31, 1.876], [0.558, 9.529, 9.934], [1.308, 2.622, 6.882], [6.409, 5.912, 9.802], [9.948, 6.39, 7.212], [0.099, 6.912, 2.296], [6.058, 5.488, 4.235], [6.259, 9.491, 1.417], [5.106, 6.542, 3.111], [7.451, 1.381, 2.452], [5.653, 5.997, 1.517], [7.143, 3.378, 0.888], [6.924, 9.832, 8.301], [6.952, 6.255, 2.82], [2.732, 6.876, 6.737], [7.652, 4.747, 9.984], [9.368, 2.781, 1.846], [7.44, 6.948, 8.318], [7.033, 4.502, 3.164], [8.781, 7.468, 9.422], [2.333, 1.119, 8.99], [5.528, 0.653, 6.194], [5.279, 0.543, 3.826], [0.99, 7.644, 6.896], [7.707, 0.726, 4.944], [1.561, 5.83, 7.614], [5.713, 6.884, 8.445], [3.991, 1.919, 0.254], [8.058, 8.735, 8.512], [9.272, 2.624, 5.753], [3.19, 1.267, 5.513], [3.731, 3.611, 0.227], [5.372, 3.975, 3.509], [4.097, 7.05, 7.723], [5.762, 4.092, 1.805], [2.016, 5.566, 5.729], [3.11, 1.655, 2.934], [7.123, 5.116, 1.517], [9.125, 7.71, 1.092], [8.841, 8.345, 4.595], [0.499, 4.99, 6.452], [6.743, 3.397, 9.266], [2.85, 9.861, 1.223], [5.088, 1.345, 1.438], [7.34, 1.955, 7.199], [9.676, 7.149, 3.893], [9.071, 9.041, 10.043], [9.387, 2.016, 3.375], [4.283, 5.012, 2.297], [8.399, 8.922, 6.908], [2.855, 9.326, 3.736], [3.611, 9.478, 9.642], [8.882, 3.741, 8.022], [4.97, 8.869, 0.518], [3.443, 4.931, 5.095], [5.228, 7.016, 0.179], [4.648, 1.08, 7.884], [1.52, 8.031, 2.979], [1.38, 2.568, 4.406], [7.831, 8.713, 1.389], [3.007, 5.185, 9.885], [4.198, 6.15, 9.14], [8.297, 7.37, 2.582], [2.487, 3.588, 9.018], [1.899, 3.77, 1.971], [0.368, 6.573, 5.425], [4.397, 7.982, 9.15], [5.447, 2.921, 0.422], [0.329, 4.676, 9.822]], "C": [[4.445, 5.25, 3.893], [8.859, 6.222, 8.369], [1.956, 9.908, 9.83], [3.102, 4.589, 1.352], [1.838, 7.34, 5.496], [9.938, 3.519, 6.845], [0.328, 3.963, 1.337], [2.176, 2.792, 3.111], [6.214, 0.853, 7.641], [1.945, 2.413, 8.258], [8.336, 9.278, 5.521], [8.987, 4.87, 9.142], [3.614, 0.632, 4.08], [1.662, 5.075, 9.068], [6.029, 0.743, 2.403]], "H": [[3.961, 4.159, 5.863], [6.375, 5.664, 5.367], [4.677, 7.625, 3.322], [0.885, 8.77, 7.284], [5.131, 8.644, 1.783], [5.167, 2.948, 4.058], [7.939, 3.866, 3.57]], "N": [[2.138, 8.113, 4.322], [9.999, 2.574, 4.513], [2.396, 9.048, 2.347], [8.085, 1.819, 5.993], [3.577, 1.167, 1.526], [6.149, 0.531, 4.952], [8.028, 2.369, 1.442], [8.267, 1.124, 3.571], [3.86, 0.97, 9.116], [4.162, 0.999, 6.553], [7.578, 3.034, 8.125], [2.001, 2.107, 5.684]]}}, "run_times": ["melt and quenches on learned NEPs in LAMMPS, and an anneal on PET-MAD-S 1.6, 6 runs (101 to 108 atoms): 6,320 to 7,206 s each on 4 vCPUs (AMD EPYC).", "r²SCAN+rVV10 relaxation in VASP, 6 runs (101 to 108 atoms): 748 to 2,124 s each on 16 vCPUs (AMD EPYC).", "r²SCAN response to a field in VASP, 2 runs (106 to 108 atoms): 1,026 to 1,919 s each on 16 vCPUs (AMD EPYC).", "r²SCAN response to a field in VASP (again, by damped steps, as the Born charges had missed their sum rule), with no result: 3,273 s on 16 vCPUs (Intel Xeon).", "r²SCAN+rVV10 force constants in VASP, 2 runs (106 to 108 atoms): 653 to 701 s each on 16 vCPUs (AMD EPYC).", "r²SCAN+rVV10 elastic constants in VASP, 6 runs (101 to 108 atoms): 513 to 1,508 s each on 16 vCPUs (AMD EPYC, Intel Xeon).", "HSE06 levels in VASP, 4 runs (101 to 108 atoms): 69 to 366 s each on 16 vCPUs (AMD EPYC).", "r²SCAN optical spectrum in VASP, 4 runs (101 to 108 atoms): 204 to 488 s each on 16 vCPUs (AMD EPYC, Intel Xeon).", "r²SCAN response to a field in VASP, with no result, 2 runs: 32 to 71 s each on 16 vCPUs (AMD EPYC, Intel Xeon).", "r²SCAN response to a field in VASP (again, by damped steps, as the Born charges had missed their sum rule) (108 atoms): 4,146 s on 16 vCPUs (AMD EPYC)."]}